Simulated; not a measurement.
{"formula": "GaSe", "space_group": "P6_3/mmc", "property": "spin–orbit splittings at the band edges", "method": {"name": "r²SCAN with spin–orbit coupling", "program": "dft", "known_error": "In our tests on 11 semiconductors with no atom heavier than tellurium, r²SCAN's split-off energies were typically 5% under the measured ones (in Carrier and Wei, arXiv:cond-mat/0403409), while its gaps are usually too narrow, and its spin splittings have had only one test against measurement (Sakano et al., arXiv:1205.3005)."}, "notes": ["The bands, and so the gap, were made self-consistent with spin–orbit coupling, with no atom moved.", "The crystal has an inversion, which with time reversal keeps every level twofold, so no band's spins are split.", "The remaining notes are on the crystal's structure and ground state.", "The gap in r²SCAN+rVV10 is typically 20 to 30% too narrow, by our tests."], "structure": {"cell": {"a": 3.754, "c": 16.118}, "sites": [["Ga", "4f", "1/3", "2/3", 0.1746], ["Se", "4f", "1/3", "2/3", 0.6027]], "relaxed_in": "r²SCAN+rVV10", "starting_structure": "a measured one from the Crystallography Open Database"}, "values": {"r²SCAN_gap_without_the_coupling_eV": 1.5, "r²SCAN_gap_with_the_coupling_eV": 1.48, "valence_top_at": "Γ", "conduction_bottom_at": "Γ", "valence_spin_splitting_meV": 0, "valence_spin_splitting_coefficient_α_eV_Å": 0, "conduction_spin_splitting_meV": 0, "conduction_spin_splitting_coefficient_α_eV_Å": 0}, "measured": ["Measured: band gap 1.92 eV (powder, diffuse reflectance).", "Measured: band gap 1.98 eV (295 K, optical absorption).", "Measured: band gap 2.0 eV."], "ground_state": {"method": "r²SCAN+rVV10", "program": "dft", "energy_above_hull_meV_per_atom": 0, "magnetic_order": "none"}, "notes_on_the_results": {"notes": ["Without the coupling, neither edge is a threefold level that lies clear of the other bands, so no split-off energy is given."]}, "run_times": {"this_property": ["r²SCAN single point, 2 runs (8 atoms): 3 s (300 k-points) and 4 s (72 k-points) on 4 vCPUs (AMD EPYC).", "r²SCAN single point with band energies, 2 runs (8 atoms, 72 k-points): 5 s (bands at 56 k-points) and 11 s (bands at 8 k-points) on 4 vCPUs.", "r²SCAN+SOC single point with band energies (8 atoms, 72 k-points, with a search for the band edges): 74 s on 16 vCPUs (AMD EPYC).", "Together these used 21 vCPU-minutes."]}}